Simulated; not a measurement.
{"formula": "ZnIn2SnSb4", "space_group": "I-42m", "property": "Mössbauer parameters", "of": {"nucleus": "119Sn"}, "method": {"name": "r²SCAN+rVV10", "program": "dft", "known_error": "In our tests its isomer shifts missed 27 measured ones by 0.12 mm/s on average, and its splittings were typically a quarter off, and too large for tin(II)."}, "notes": ["The parameters are for atoms at rest. The splitting has the sign of eQVzz, for the excited nucleus's tabulated quadrupole moment Q of −132 mb (Stone, IAEA, INDC(NDS)-0833, 2021).", "The isomer shift is against CaSnO₃ or SnO₂, from the density at the nucleus by a straight line that is fitted to measured shifts. How well it ranks similar crystals hasn't been tested.", "Spin–orbit coupling is left out, which can move the gradients at and beside In, Sn and Sb. In our tests it moved some heavy elements' by next to nothing, and Bi's in Bi₂Se₃ by over half.", "The remaining notes are on the crystal's structure and ground state.", "With spin–orbit coupling a gap in r²SCAN+rVV10 is usually too narrow, so it needn't be nearer the real one than the gap without."], "caution": "The crystal's structure or ground state is in some doubt; see the notes after the results.", "structure": {"cell": {"a": 6.397, "c": 12.845}, "sites": [["Zn", "2a", 0, 0, 0], ["In", "4d", 0, 0.5, 0.25], ["Sn", "2b", 0, 0, 0.5], ["Sb", "8i", 0.2374, 0.2374, 0.1201]], "relaxed_in": "r²SCAN+rVV10", "starting_structure": "a calculated one, made by putting other elements into a structure from the Materials Project or the Crystallography Open Database and relaxing it with the learned potential PET-OMat"}, "values": {"sites": {"Sn": {"isomer_shift_mm_per_s": 1.97, "quadrupole_splitting_mm_per_s": -0.08, "Vzz_1e21_V_per_m2": 0.94, "asymmetry": 0, "Vzz_axis": "along c"}}}, "ground_state": {"method": "r²SCAN+rVV10", "program": "dft", "energy_above_hull_meV_per_atom": 5, "magnetic_order": "none"}, "notes_on_the_results": {"notes": ["By Löwdin's projections, Sn's valence shell holds 1.40 s and 2.40 p electrons, of which the p orbital along the axis of Vzz holds 0.79 electrons, and the two across it 0.80 each on average. These counts move charge from anions to cations, so they compare only between sites with like neighbours, and to about 0.03 electron. So small an imbalance says little about the gradient. In a few test crystals an s electron was worth about +3.6 mm/s of shift, and a p electron −0.4.", "The remaining notes are on the crystal's structure and ground state.", "In r²SCAN+rVV10, a gap as narrow as this crystal's is often half the real one, or less."]}, "run_times": {"this_property": ["r²SCAN+rVV10 single point with electric field gradients (8 atoms, 147 k-points): 12 s on 4 vCPUs (AMD EPYC).", "r²SCAN+rVV10 single point (8 atoms, 147 k-points): 16 s on 4 vCPUs (AMD EPYC).", "Together these used 1.9 vCPU-minutes."]}}